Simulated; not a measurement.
{"formula": "BaO", "space_group": "Fm-3m", "property": "point defect", "of": {"defect": "Co on Ba's site"}, "method": {"name": "HSE06 supercell at one k-point, with the atoms held where r²SCAN left them after a search in PBEsol, and corrected for its size", "program": "VASP 6.6.1, with our DFT code for the band gap and the permittivities, and pydefect 0.10.1 for the correction", "known_error": "Twelve levels of V to Ni in five semiconductors, none an oxide or halide, lay 0.2 eV too near the valence band on average and up to 0.75."}, "notes": ["VASP then ran HSE06 on six of the defect's structures and on the perfect cell, with the atoms held. Those are the states that were stable in r²SCAN or might become so, and the hybrid hasn't tested any other charge. The valence-band top is the perfect cell's highest level, moved by r²SCAN's step from its k-point to the true top, and the gap of 3.3 eV is HSE06's by our DFT code.", "Where Co has a partly filled d or f shell, its levels are less sure, since its structures and spins are r²SCAN's, and a hybrid too can misplace such a shell.", "The remaining notes are on the crystal's structure and ground state.", "The gap in r²SCAN is typically 20 to 30% too narrow, by our tests."], "caution": "Some of these results are doubtful; see the notes after them.", "structure": {"cell": {"a": 5.544}, "sites": [["Ba", "4a", 0, 0, 0], ["O", "4b", 0.5, 0.5, 0.5]], "relaxed_in": "r²SCAN", "starting_structure": "a measured one from the Crystallography Open Database"}, "values": {"host_band_gap_eV": 3.32, "stable_charges": [2, 1, 0, -1], "transition_levels": [{"charges": "+2/+1", "above_valence_band_eV": 0.55, "below_conduction_band_eV": 2.78}, {"charges": "+1/0", "above_valence_band_eV": 1.64, "below_conduction_band_eV": 1.68}, {"charges": "0/-1", "above_valence_band_eV": 2.36, "below_conduction_band_eV": 0.97}]}, "ground_state": {"method": "r²SCAN", "program": "our DFT code", "energy_above_hull_meV_per_atom": 0, "magnetic_order": "none"}, "notes_on_the_results": {"notes": ["Charges from +3 to −3 were calculated, in a supercell of 54 atoms whose images lie 11.8 Å apart. There, at one mean-value k-point, away from Γ, VASP relaxed 35 defect structures with PBEsol, and then, with r²SCAN, the best at each charge that the defect held. A relaxation stops, often at its first step in the second functional, once it is predicted to gain under 4 meV more in the first or 8 meV in the second, and that gain is counted. One that runs out of steps may have up to 50 meV left. The size correction (after Kumagai and Oba) uses a static permittivity of 59.", "As the Fermi level rises through the gap, the defect's charge goes from +2 to +1, then 0, then −1. (+2/+1) lies 0.55 eV above the valence-band top and 2.78 eV below the conduction-band bottom. (+1/0) lies 1.64 eV above the valence-band top and 1.68 eV below the conduction-band bottom. (0/−1) lies 2.36 eV above the valence-band top and 0.97 eV below the conduction-band bottom.", "Counting from the valence-band top, the study from r²SCAN's energies, in the same gap, has (+2/+1) at 1.18 eV; (+1/0) at 2.10 eV; (0/−1) at 2.15 eV.", "At a charge of +1, with four unpaired electrons and 78% of the atoms' spin on one Co, it has 4 O at 1.88 to 2.01 Å, where Ba had 6 O at 2.77 Å (of which 2 O are now 3.74 Å away), and lies 0.8 Å off the site, and 2 O atoms have moved 1.0 Å towards the defect's site. At a charge of 0, with three unpaired electrons and 92% of the atoms' spin on one Co, it has 4 O at 2.07 to 2.12 Å, where Ba had 6 O at 2.77 Å (of which 2 O are now 3.66 Å away), and lies 0.7 Å off the site, and 2 O atoms have moved 0.8 Å towards the defect's site. At a charge of +2, with five unpaired electrons and 67% of the atoms' spin on one Co, it has 4 O at 1.83 to 1.86 Å, where Ba had 6 O at 2.77 Å (of which 2 O are now 3.74 Å away), and lies 0.8 Å off the site, and 2 O atoms have moved 1.1 Å towards the defect's site. At a charge of −1, with two unpaired electrons and 91% of the atoms' spin on one Co, it has 2 O at 1.80 Å, where Ba had 6 O at 2.77 Å (of which 4 O are now 3.41 to 4.18 Å away), and lies 1.4 Å off the site.", "Places off the site weren't searched at a charge of +1, and so small an ion may lie lower at one. Only the nearest neighbours are listed, so longer bonds may be left out.", "HSE06 often makes so wide a gap too narrow, by a few tenths of an eV or, in the widest, by over 2 eV, so levels may lie further from one edge or both than is given, and one just inside the true gap may be missed."]}, "run_times": {"this_property": ["Our DFT code, r²SCAN single point (2 atoms, 6×6×6 k-mesh): 3 s on 4 vCPUs (Intel Xeon).", "Our DFT code, HSE06 single point (2 atoms, 6×6×6 k-mesh): 3 s on 16 vCPUs (AMD EPYC).", "Our DFT code, r²SCAN single point with band energies (2 atoms, 432 k-points, bands at 4 k-points): 3 s on 4 vCPUs (Intel Xeon).", "Our DFT code, r²SCAN DFPT Γ-point phonons, permittivity and Born charges with their ground state (2 atoms, 7×7×7 k-mesh, further k-points of its own for the field's response): 7 s on 4 vCPUs (Intel Xeon).", "pydefect, finite-size charge corrections, 42 runs: 1 to 3 s each on 4 vCPUs (AMD EPYC), summing to 87 s.", "Its runs, timed or not, include those on the perfect crystal, and the semilocal search for the defect's structures."]}}